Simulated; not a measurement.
{"formula": "GeV3O9", "space_group": "Cc", "property": "dielectric response", "method": {"name": "r²SCAN+U (U = 1 eV on V) finite displacements for the vibrations and the Born charges, by forces and Berry phases, and HSE06 perturbation theory for the electronic permittivity, at 0 K, in its magnetic order", "program": "dft", "known_error": "In our tests of this method on magnetic insulators in which HSE06 gave a value, most of them with a U, the electronic permittivity was typically 5% from the measured one (12 crystals, whose mean errors reached 10%), and the static one typically 7% (15, many measured at room temperature, whose mean errors reached 21%)."}, "notes": ["Perturbation theory here doesn't take r²SCAN with spin, so the electronic permittivity is HSE06's, on the same structure.", "The indices and the reflectance, at normal incidence, hold well below the gap and above the vibrations, and the polarisability is by Clausius and Mossotti's relation. A single permittivity is a mean over directions, and the single index and the reflectance follow from the mean electronic permittivity. The principal indices are listed lowest first, and the birefringence is their spread.", "Tensors have x along a and y in the plane of a and b, and a Born tensor is that of the atom at its site's listed position, with a row for each direction of the field. An element's sites are numbered in the structure's order.", "The listed frequencies are harmonic, at Γ and transverse, with each degenerate set given once. Stability away from Γ wasn't calculated.", "The static permittivity is for a cell that keeps its shape, so it leaves out any part from a piezoelectric strain.", "The remaining notes are on the crystal's structure and ground state.", "r²SCAN+U can choose the wrong magnetic order, or give one to a crystal that really has none.", "A U can give moments to a compound with one d electron that really has none, as it does the metal SrVO₃, and VO₂, whose ions really pair."], "caution": "Some of these results are doubtful; see the notes after them.", "values": {"static_permittivity": 10.7, "electronic_permittivity": 4.14, "ionic_permittivity": 6.59, "refractive_index": 2.04, "principal_refractive_indices": [1.993, 2.045, 2.067], "birefringence": 0.073, "reflectance_below_the_gap": 0.116, "electronic_polarisability_Å3_per_formula_unit": 23.1, "static_permittivity_tensor": [[9.73, 0, -0.46], [0, 11.9, 0], [-0.46, 0, 10.5]], "electronic_permittivity_tensor": [[3.99, 0, 0.06], [0, 4.18, 0], [0.06, 0, 4.26]], "born_charges_e": [{"site": "Ge", "mean": 6.14, "tensor": [[6.22, 0.83, -1.56], [-1.73, 6.32, -1.66], [2.46, 1.94, 5.86]]}, {"site": "V1", "mean": 3.07, "tensor": [[4.1, -0.21, -0.14], [0.29, 2.8, -1.98], [-1.72, -0.95, 2.3]]}, {"site": "V2", "mean": 4.88, "tensor": [[4.49, -0.11, 0.64], [0.66, 5.74, -0.04], [-1.23, -0.25, 4.4]]}, {"site": "V3", "mean": 3.79, "tensor": [[4.04, 0.97, -0.01], [0.02, 4.11, 1.27], [-1.76, -0.55, 3.23]]}, {"site": "O1", "mean": -2.15, "tensor": [[-4.02, -0.84, 1.0], [-0.91, -1.44, 0.68], [-0.22, -0.18, -1.0]]}, {"site": "O2", "mean": -2.26, "tensor": [[-1.03, -0.14, 0.2], [0.3, -2.23, -1.11], [0.52, -2.32, -3.52]]}, {"site": "O3", "mean": -2.37, "tensor": [[-1.68, 0.51, -0.64], [1.49, -2.85, 2.53], [-1.24, 1.12, -2.58]]}, {"site": "O4", "mean": -1.7, "tensor": [[-2.17, 1.53, 0.38], [1.53, -2.18, -0.22], [1.41, -1.3, -0.75]]}, {"site": "O5", "mean": -0.5, "tensor": [[-0.77, 0.1, -0.49], [-0.5, -0.44, -0.95], [0.37, 0.23, -0.28]]}, {"site": "O6", "mean": -2.31, "tensor": [[-2.52, -2.33, 0.58], [-2.48, -3.51, 0.38], [2.16, 2.46, -0.89]]}, {"site": "O7", "mean": -2.41, "tensor": [[-1.9, -0.93, -1.05], [-1.27, -2.98, -2.51], [-1.11, -1.11, -2.35]]}, {"site": "O8", "mean": -2.13, "tensor": [[-0.95, 0.23, 0.1], [-0.18, -1.83, 0.87], [0.57, 2.37, -3.62]]}, {"site": "O9", "mean": -2.05, "tensor": [[-3.83, 0.63, 0.98], [1.17, -1.51, -0.67], [-0.21, 0.35, -0.81]]}], "infrared_active_frequencies_cm-1": [59, 84, 100, 111, 111, 120, 124, 141, 143, 154, 156, 170, 173, 180, 184, 188, 195, 202, 214, 220, 239, 245, 247, 249, 261, 267, 276, 282, 284, 295, 296, 303, 321, 329, 331, 334, 337, 344, 348, 361, 365, 372, 387, 395, 397, 408, 416, 445, 446, 457, 458, 461, 464, 478, 481, 528, 548, 723, 731, 748, 753, 770, 770, 789, 817, 835, 846, 853, 868, 870, 899, 906, 931, 981, 1019], "permittivity_that_each_adds": [0.05, 0.0, 0.05, 0.09, 0.2, 0.01, 0.03, 0.02, 0.14, 0.01, 0.0, 0.0, 0.09, 0.06, 0.0, 0.03, 0.04, 0.03, 0.04, 0.03, 0.62, 0.35, 0.17, 0.13, 0.05, 0.09, 0.0, 0.16, 0.18, 0.01, 0.04, 0.28, 0.27, 0.17, 0.3, 0.1, 0.0, 0.29, 0.03, 0.01, 0.02, 0.0, 0.0, 0.0, 0.03, 0.0, 0.0, 0.0, 0.11, 0.0, 0.07, 0.07, 0.05, 0.03, 0.18, 0.02, 0.02, 0.27, 0.05, 0.01, 0.06, 0.07, 0.0, 0.13, 0.16, 0.26, 0.31, 0.37, 0.06, 0.01, 0.0, 0.01, 0.0, 0.0, 0.0], "other_optical_frequencies_cm-1": [], "highest_polar_longitudinal_frequency_cm-1": 1020}, "structure": {"cell": {"a": 13.851, "b": 6.866, "c": 9.884, "beta": 126.35}, "sites": [["Ge", "4a", 0, 0.2456, 0], ["V", "4a", 0.1199, 0.4023, 0.8116], ["V", "4a", 0.2525, 0.0196, 0.7529], ["V", "4a", 0.3738, 0.3994, 0.6811], ["O", "4a", 0.0108, 0.3586, 0.8379], ["O", "4a", 0.0848, 0.4554, 0.1475], ["O", "4a", 0.144, 0.1157, 0.0877], ["O", "4a", 0.188, 0.1707, 0.8139], ["O", "4a", 0.2508, 0.499, 0.504], ["O", "4a", 0.3257, 0.1645, 0.6955], ["O", "4a", 0.3542, 0.1287, 0.4131], ["O", "4a", 0.4156, 0.4678, 0.3511], ["O", "4a", 0.4866, 0.3719, 0.661]], "relaxed_in": "r²SCAN+U (U = 1 eV on V)", "starting_structure": "a calculated one from the Alexandria database"}, "ground_state": {"method": "r²SCAN+U", "program": "dft", "energy_above_hull_meV_per_atom": 56, "magnetic_order": "ferromagnetic", "kind_of_order_is_decided_in_this_method": false}, "notes_on_the_results": {"notes": ["Of the 6.59 that the ions add to the mean permittivity, 0.62 comes from the vibration at 239 cm⁻¹ (kinetic energy 43% Ge, 42% O and 15% V). The lowest vibration that adds 0.1 or more is at 111 cm⁻¹ (77% O and 14% Ge), and adds 0.20. The polar vibrations' mean frequency, weighted by what each adds and taken over inverse squares, is 259 cm⁻¹. That leaves out those under 100 cm⁻¹, which together add only 0.05.", "The lowest optical vibration's kinetic energy is 76% O, 14% Ge and 10% V, and the highest one's 78% O and 22% V.", "Where the gap without exact exchange is narrow or closed, as it is here, HSE06's electronic permittivity can be far off.", "For comparison, the crystal was relaxed again and calculated wholly in PBEsol, with a U of 2.4 eV on V. Its volume there is 1.1% larger. Its gap on the k-mesh is then 0.68 eV. That gives a mean electronic permittivity of 5.78 and a static one of 13.0, with the lowest vibration at 61 cm⁻¹. That relaxation, and any run in PBEsol with phonons or Berry phases, count in this record's times, but not in its values.", "The remaining notes are on the crystal's structure and ground state.", "The magnetic order is undecided, since the lowest states are too close to rank with confidence."]}, "run_times": {"this_property": ["r²SCAN+U finite-difference Γ-point phonons with their ground state (26 atoms, 72 k-points, spin-polarised): 84 min on 16 vCPUs (AMD EPYC).", "r²SCAN+U single point with Berry-phase polarisation, 79 runs (26 atoms, 6×6×6 k-mesh, spin-polarised): 5.8 to 13 min each on 16 vCPUs (AMD EPYC), summing to 12 h.", "HSE06 single point (26 atoms, 24 k-points, spin-polarised): 12 min on 16 vCPUs (AMD EPYC).", "HSE06 DFPT permittivity and Born charges with their ground state (26 atoms, 24 k-points, spin-polarised): 2.0 h on 32 vCPUs (AMD EPYC).", "PBEsol+U single point, 2 runs (26 atoms, 30 k-points, spin-polarised): 36 to 40 s each on 4 vCPUs (Intel Xeon).", "PBEsol+U single point, 2 runs (26 atoms, spin-polarised): 35 s (108 k-points) and 59 s (144 k-points) on 16 vCPUs (AMD EPYC).", "PBEsol+U search for the lowest filling of the orbitals (26 atoms, 12 k-points, spin-polarised, light settings): 25 s on 4 vCPUs (Intel Xeon).", "PBEsol+U relaxation (26 atoms, 60 k-points, spin-polarised, 9 steps): 6 s on one H100 GPU.", "PBEsol+U single point with band energies, 2 runs (26 atoms, 108 k-points, spin-polarised): 45 s (bands at 21 k-points) and 73 s (bands at 109 k-points) on 16 vCPUs (AMD EPYC).", "PBEsol+U DFPT Γ-point phonons, permittivity and Born charges with their ground state (26 atoms, 108 k-points, further k-points of its own for the field's response, spin-polarised): 15 min on 16 vCPUs (AMD EPYC).", "Together these used 281 vCPU-hours and 6 s of an H100."]}}